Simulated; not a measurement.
{"formula": "LaGaO3", "space_group": "R-3c", "property": "electric field gradients and quadrupole couplings", "method": {"name": "r²SCAN", "program": "dft", "known_error": "In our tests on 74 crystals, 83 quadrupole couplings of various elements lay typically 10% from the measured ones, and within 25% four times in five, though small ones can be far off."}, "notes": ["The gradients are for atoms at rest. Vzz is the tensor's principal value of largest size. A coupling is the size of eQVzz/h, for the isotope's tabulated quadrupole moment Q (Stone, IAEA, INDC(NDS)-0833, 2021).", "The remaining notes are on the crystal's structure and ground state.", "The gap in r²SCAN is typically 20 to 30% too narrow, by our tests."], "values": {"sites": {"La": {"Vzz_1e21_V_per_m2": 8.48, "asymmetry": 0.0, "isotope": "139La", "quadrupole_coupling_size_MHz": 42.3, "highest_NQR_line_MHz": 9.06}, "Ga": {"Vzz_1e21_V_per_m2": 0.67, "asymmetry": 0.0, "Vzz_axis": "along c", "isotope": "69Ga", "quadrupole_coupling_size_MHz": 2.79, "highest_NQR_line_MHz": 1.4}, "O": {"Vzz_1e21_V_per_m2": 5.39, "asymmetry": 0.21, "isotope": "17O", "quadrupole_coupling_size_MHz": 3.34, "highest_NQR_line_MHz": 0.993}}}, "measured": ["Measured on LaGaO3 (Pnma): quadrupole coupling 2 MHz (for Ga, for ⁶⁹Ga, by solid-state NMR, on a powder)."], "structure": {"cell": {"a": 5.531, "c": 13.351}, "sites": [["La", "6a", 0, 0, 0.25], ["Ga", "6b", 0, 0, 0], ["O", "18e", 0.4389, 0, 0.25]], "relaxed_in": "r²SCAN", "starting_structure": "a calculated one from the Materials Project"}, "ground_state": {"method": "r²SCAN", "program": "dft", "energy_above_hull_meV_per_atom": 0, "magnetic_order": "none"}, "notes_on_the_results": {"notes": ["By Löwdin's projections, Ga's p orbital along the axis of Vzz holds 0.47 electrons, and the two across it 0.47 each on average. These counts move charge from anions to cations, so they compare only between sites with like neighbours, and to about 0.03 electron. So small an imbalance says little about the gradient."]}, "run_times": {"this_property": ["r²SCAN single point with electric field gradients (10 atoms, 7×7×7 k-mesh): 7 s on 4 vCPUs (AMD EPYC).", "r²SCAN single point (10 atoms, 7×7×7 k-mesh): 10 s on 4 vCPUs (Intel Xeon).", "Together these used 68 vCPU-seconds."]}}